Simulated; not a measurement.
{"series": "Pb through openings in monolayer 1T-ZrS₂", "what_changes": "the opening", "about": "These values are gathered from the members' own records, and the series may have further members that aren't given here. A pair of members is compared in the methods that have both. The methods disagree on it if two put it in opposite orders, each by more than any stated margin, and it's otherwise too close to tell if one is within that margin. Signs are counted likewise. A percentage is null where the mean size is within the margin. Agreement between methods doesn't show that they're right.", "quantities": [{"quantity": "the barrier for one neutral atom to pass through, from where it lands on the upper face (0 where it falls into the opening; a low one can hide a deep trap, as it leaves out the energy to get away), in eV", "methods_and_checks": ["Plane-wave PAW DFT in our DFT code, on a neutral, free-standing sheet. r²SCAN+rVV10 (in TaS₂ and NbS₂, rev-vdW-DF2) relaxed the minima and paths, which the learned potential PET-MAD-S 1.6 proposed, and the other functionals are single points at its structures. The barriers are unchecked, as we found no measured one for a metal's passage through a known opening. Against related measurements, mostly on supported sheets or bulk crystals, r²SCAN+rVV10 missed two of our marks. Taking a top under the free atom's energy plus 0.3 eV as passable, it gave 4 of 5 reported outcomes (3 of them inferred with DFT's help), but not the only one that was blocked, Au at bilayer silica. For K on graphene it gave a binding 46% (0.46 eV) stronger, and a height just over 7% lower, than those on graphite, against marks of 25% and 7%. It met our marks on 6 bond lengths in graphene's holes (1.2% off on average; 4 are EXAFS fits of N-doped carbon powders) and on adatoms' sites and magnetism (5 of 6 right, but not Co's site). The search can miss a lower path or minimum. A second one, with other random starts and twice the effort, moved 5 of 58 random cases' barriers by over 0.1 eV: one down by 0.4 eV (53%), and four up by 8 to 14%. Another learned potential led DFT to a barrier over 0.1 eV lower in 2 of 27 (by 4 to 5%), and to such a deeper minimum in 1 of 28 (by 7% of its binding). Cells about twice as large moved 10 barriers by 0.05 eV on average (1.5% of their mean, but 45% of the smallest), and their binding energies by up to 7%, though the cases that depend most on the k-mesh weren't among them. In 4 cases VASP, on the same structures, differed by up to 0.02 eV in the barrier (at most 8%) and up to 0.13 eV in the binding energy (29% of that one)."], "members": [{"member": "no defect", "note": "In r²SCAN+rVV10 the cell's moment is 2 μB at the upper landing and 0 at the top, so the barrier assumes that the spin changes freely on the way. The finer k-mesh moved r²SCAN+rVV10's binding energy from 2.60 to 2.33 eV, so it probably depends on the cell's size too. On that mesh the guest leaves a band partly filled, which at this coverage costs an energy that a lone atom wouldn't pay. The finer k-mesh moved r²SCAN+rVV10's barrier from 4.29 to 4.59 eV, so it probably depends on the cell's size too. On that mesh the guest leaves a band partly filled, which at this coverage costs an energy that a lone atom wouldn't pay.", "r²SCAN+rVV10": 4.59, "HSE06+rVV10": 4.4, "rev-vdW-DF2": 4.32, "RPBE": 4.27}, {"member": "one S vacancy in the upper face", "r²SCAN+rVV10": 3.8, "HSE06+rVV10": 3.57, "rev-vdW-DF2": 3.58, "RPBE": 3.57}, {"member": "two S vacancies, one in each face and as close as they can be", "note": "In r²SCAN+rVV10 the cell's moment is 4 μB at the upper landing and 0 at the top, so the barrier assumes that the spin changes freely on the way. The finer k-mesh moved r²SCAN+rVV10's barrier from 1.31 to 1.12 eV, so it probably depends on the cell's size too. On that mesh the guest leaves a band partly filled, which at this coverage costs an energy that a lone atom wouldn't pay. ", "r²SCAN+rVV10": 1.12, "HSE06+rVV10": 0.75, "rev-vdW-DF2": 1.14, "RPBE": 1.55}], "agreement": {"margin": 0.1, "all methods": {"on_each_member's_sign": {"agree": 3, "disagree": 0}, "on_each_pair's_order": {"agree": 3, "disagree": 0}}, "HSE06+rVV10 against r²SCAN+rVV10": {"on_each_member's_sign": {"agree": 3, "disagree": 0}, "on_each_pair's_order": {"agree": 3, "disagree": 0}, "mean_difference": -0.263, "mean_absolute_difference_as_percent_of_the_mean_size": 8.3, "mean_absolute_difference_in_changes_between_members_as_percent_of_their_mean_size": 5.2}, "rev-vdW-DF2 against r²SCAN+rVV10": {"on_each_member's_sign": {"agree": 3, "disagree": 0}, "on_each_pair's_order": {"agree": 3, "disagree": 0}, "mean_difference": -0.157, "mean_absolute_difference_as_percent_of_the_mean_size": 5.4, "mean_absolute_difference_in_changes_between_members_as_percent_of_their_mean_size": 8.4}, "RPBE against r²SCAN+rVV10": {"on_each_member's_sign": {"agree": 3, "disagree": 0}, "on_each_pair's_order": {"agree": 3, "disagree": 0}, "mean_difference": -0.04, "mean_absolute_difference_as_percent_of_the_mean_size": 10.3, "mean_absolute_difference_in_changes_between_members_as_percent_of_their_mean_size": 21.6}}}, {"quantity": "the atom's binding energy in the deepest minimum that was found at the opening with the sheet's atoms in their places, from the free atom (positive where it binds), in eV", "methods_and_checks": ["Plane-wave PAW DFT in our DFT code, on a neutral, free-standing sheet. r²SCAN+rVV10 (in TaS₂ and NbS₂, rev-vdW-DF2) relaxed the minima and paths, which the learned potential PET-MAD-S 1.6 proposed, and the other functionals are single points at its structures. The barriers are unchecked, as we found no measured one for a metal's passage through a known opening. Against related measurements, mostly on supported sheets or bulk crystals, r²SCAN+rVV10 missed two of our marks. Taking a top under the free atom's energy plus 0.3 eV as passable, it gave 4 of 5 reported outcomes (3 of them inferred with DFT's help), but not the only one that was blocked, Au at bilayer silica. For K on graphene it gave a binding 46% (0.46 eV) stronger, and a height just over 7% lower, than those on graphite, against marks of 25% and 7%. It met our marks on 6 bond lengths in graphene's holes (1.2% off on average; 4 are EXAFS fits of N-doped carbon powders) and on adatoms' sites and magnetism (5 of 6 right, but not Co's site). The search can miss a lower path or minimum. A second one, with other random starts and twice the effort, moved 5 of 58 random cases' barriers by over 0.1 eV: one down by 0.4 eV (53%), and four up by 8 to 14%. Another learned potential led DFT to a barrier over 0.1 eV lower in 2 of 27 (by 4 to 5%), and to such a deeper minimum in 1 of 28 (by 7% of its binding). Cells about twice as large moved 10 barriers by 0.05 eV on average (1.5% of their mean, but 45% of the smallest), and their binding energies by up to 7%, though the cases that depend most on the k-mesh weren't among them. In 4 cases VASP, on the same structures, differed by up to 0.02 eV in the barrier (at most 8%) and up to 0.13 eV in the binding energy (29% of that one)."], "members": [{"member": "no defect", "note": "The finer k-mesh moved r²SCAN+rVV10's binding energy from 2.60 to 2.33 eV, so it probably depends on the cell's size too. On that mesh the guest leaves a band partly filled, which at this coverage costs an energy that a lone atom wouldn't pay. The finer k-mesh moved r²SCAN+rVV10's barrier from 4.29 to 4.59 eV, so it probably depends on the cell's size too. On that mesh the guest leaves a band partly filled, which at this coverage costs an energy that a lone atom wouldn't pay.", "r²SCAN+rVV10": 2.33, "HSE06+rVV10": 2.24, "rev-vdW-DF2": 2.59, "RPBE": 1.99}, {"member": "one S vacancy in the upper face", "r²SCAN+rVV10": 2.95, "HSE06+rVV10": 3.05, "rev-vdW-DF2": 3.01, "RPBE": 2.32}, {"member": "two S vacancies, one in each face and as close as they can be", "note": "The finer k-mesh moved r²SCAN+rVV10's barrier from 1.31 to 1.12 eV, so it probably depends on the cell's size too. On that mesh the guest leaves a band partly filled, which at this coverage costs an energy that a lone atom wouldn't pay. ", "r²SCAN+rVV10": 2.79, "HSE06+rVV10": 2.86, "rev-vdW-DF2": 2.82, "RPBE": 2.17}], "agreement": {"margin": 0.1, "all methods": {"on_each_member's_sign": {"agree": 3, "disagree": 0}, "on_each_pair's_order": {"agree": 3, "disagree": 0}}, "HSE06+rVV10 against r²SCAN+rVV10": {"on_each_member's_sign": {"agree": 3, "disagree": 0}, "on_each_pair's_order": {"agree": 3, "disagree": 0}, "mean_difference": 0.0267, "mean_absolute_difference_as_percent_of_the_mean_size": 3.2, "mean_absolute_difference_in_changes_between_members_as_percent_of_their_mean_size": 30.6}, "rev-vdW-DF2 against r²SCAN+rVV10": {"on_each_member's_sign": {"agree": 3, "disagree": 0}, "on_each_pair's_order": {"agree": 3, "disagree": 0}, "mean_difference": 0.117, "mean_absolute_difference_as_percent_of_the_mean_size": 4.3, "mean_absolute_difference_in_changes_between_members_as_percent_of_their_mean_size": 37.1}, "RPBE against r²SCAN+rVV10": {"on_each_member's_sign": {"agree": 3, "disagree": 0}, "on_each_pair's_order": {"agree": 3, "disagree": 0}, "mean_difference": -0.53, "mean_absolute_difference_as_percent_of_the_mean_size": 19.7, "mean_absolute_difference_in_changes_between_members_as_percent_of_their_mean_size": 46.8}}}]}